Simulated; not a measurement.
{"layers_of": "Al", "formula": "Al", "series": "Only the coverage changes.", "face": "Rh(100)", "about": "Part of a network of reactions for the thermal atomic layer deposition of Rh on itself. The slab was cut from the crystal at rev-vdW-DF2's lattice (a = 3.811 Å), and is 7.6 Å thick, with its lowest 60% of atoms held. In rev-vdW-DF2 its surface energy is 14% above that of the lowest face that was tried, (111). In rev-vdW-DF2's tests of this slab with Cl, CO and an adatom, a finer k-mesh than the energies' moved an energy of adsorption by up to 0.01 eV (0.6%), a wider cell (where the site was the same) by 0.007 eV (0.4%), and more held layers by 0.02 eV (1.1%), where the percentages are of those energies' mean size.", "method": "Plane-wave PAW DFT in our DFT code. rev-vdW-DF2 made the structures and vibrations, from starts that learned potentials proposed, and r²SCAN+rVV10, optB88-vdW and RPBE are single points on those structures. optB88-vdW is close kin to rev-vdW-DF2, so their agreement shows little. RPBE has no dispersion, so it binds large fragments too weakly, to the slab and to each other. A star marks what is adsorbed. Energies are electronic, with no zero-point energy unless they say so. PET-MAD ran with D3 dispersion. The slab is Rh80, with its lowest 48 atoms held, in a cell of 1.16 nm² by 22.5 Å, with a dipole correction. Its k-mesh is 2×2 shifted for structures and 3×3 for energies, which are extrapolated from a Gaussian smearing of 0.2 eV. Each energy had a search for lower electronic states. rev-vdW-DF2's also tested for a magnet, and the other methods have spin only where it found one. Each layer is the lowest that was found with every copy whole and touching the slab, and with no atom of the slab over about 1.8 Å from its site. It has to repeat with the cell, so an order that doesn't fit is missed. Copies may not come within bonding distance, of about 1.25 single bonds, except by metal, Si or B atoms, or as bare P. Nothing here tests a layer against breaking up, or against a compound of the film.", "known_errors": ["Against 9 binding energies of H, O and small molecules on Ru, Rh and Ir, derived from measurements, the mean absolute error was 0.33 eV (29% of the mean size) in rev-vdW-DF2, 0.49 (43%) in r²SCAN+rVV10, 0.33 (29%) in optB88-vdW and 0.29 (25%) in RPBE. In rev-vdW-DF2, all of them were too strong. RPBE's error is mostly that of NH₃ and two alkanes, which it binds too weakly or not at all. In rev-vdW-DF2, 7 differences between them of over 0.2 eV (0.61 on average) were 25% off, and 100% had the right sign. So rev-vdW-DF2 missed our pass mark (0.2 eV and 25%, with differences under 50% off and 85% right in sign). Trends between faces are barely tested. No measured case had a halogen, a precursor or a large ligand, or was on Mo or a compound.", "Against the 7 densest layers seen in vacuum on Ru and Rh, the mean absolute error was 0.10 of a layer (17% of the mean size) in rev-vdW-DF2, 0.14 (23%) in r²SCAN+rVV10, 0.10 (17%) in optB88-vdW and 0.08 (14%) in RPBE. Ours end where one more molecule binds by under 30 kT, partly at assumed temperatures, and Cl's and Br's were 56% and 31% too dense in rev-vdW-DF2, though slow sticking may limit the measured ones. Against 2 measured falls of binding with coverage on Ru, the mean absolute error was 0.18 eV (41% of the mean size) in rev-vdW-DF2, 0.15 (34%) in r²SCAN+rVV10, 0.18 (40%) in optB88-vdW and 0.07 (16%) in RPBE. So rev-vdW-DF2 met our pass mark (20% in the layers, and 0.2 eV and 50% in the falls). No measured case was of a large ligand, or on Mo or a compound.", "For 42 random fragments and faces, a search twice as long from another seed differed by 0.010 eV a copy on average over 216 counts (4% of their mean change with coverage), and 0.24 at worst, where no atom of the slab had moved by over 0.8 Å. Where one had, it was 0.037 eV a copy on average over 69 counts (11% of their mean change with coverage), and 0.23 at worst.", "In 54 random cases with no spin in the narrower cells, VASP's r²SCAN+rVV10 gave the changes in a copy's mean energy with coverage within 0.011 eV of this program's on average (2.4% of their mean size), and 0.05 eV at worst."], "search": "At each count the learned potential PET-MAD began 64 to 96 relaxations, of ordered and random arrangements and of changes to the lowest. Another learned potential also ranked the lowest, with short anneals. DFT relaxed up to 4 of each count, and a lower one may exist.", "reaction": "Al(solid) → Al*", "how_to_read": "A further copy's energy is the mean for those added since the row before. Structures have z from the clean slab's highest atom. Only the last listed copy vibrates, with everything else still, and it needn't be a typical one.", "clean_face_in_rev-vdW-DF2": {"sides_Å": [[10.78, 0.0], [0.0, 10.78]], "repeats_of_its_smallest_cell": 16, "work_function_eV": 5.37, "highest_atoms_Å": "Rh 1.35 1.35 -1.82; Rh 1.35 4.04 -1.82; Rh 1.35 6.74 -1.82; Rh 1.35 9.43 -1.82; Rh 4.04 1.35 -1.82; Rh 4.04 4.04 -1.82; Rh 4.04 6.74 -1.82; Rh 4.04 9.43 -1.82; Rh 6.74 1.35 -1.82; Rh 6.74 4.04 -1.82; Rh 6.74 6.74 -1.82; Rh 6.74 9.43 -1.82; Rh 9.43 1.35 -1.82; Rh 9.43 4.04 -1.82; Rh 9.43 6.74 -1.82; Rh 9.43 9.43 -1.82; Rh 0.00 0.00 0.00; Rh 0.00 2.70 0.00; Rh 0.00 5.39 0.00; Rh 0.00 8.09 0.00; Rh 2.70 0.00 0.00; Rh 2.70 2.70 0.00; Rh 2.70 5.39 0.00; Rh 2.70 8.09 0.00; Rh 5.39 0.00 0.00; Rh 5.39 2.70 0.00; Rh 5.39 5.39 0.00; Rh 5.39 8.09 0.00; Rh 8.09 0.00 0.00; Rh 8.09 2.69 0.00; Rh 8.08 5.39 0.00; Rh 8.09 8.09 0.00"}, "layers": [{"copies": 1, "per_nm²": 0.9, "each_further_copy_eV": {"rev-vdW-DF2": -1.77, "r²SCAN+rVV10": -1.82, "optB88-vdW": -1.82, "RPBE": -1.43, "range": "0.39 eV, 23% of their mean size (0.05 eV without RPBE)", "signs": "agree"}, "in_rev-vdW-DF2": {"copies_by_their_bonds": {"Al to 4 Rh": 1}, "bonds_to_the_slab_Å": {"Al–Rh": "2.46"}, "mean_bader_charge_e": 1.32, "work_function_eV": 5.09, "largest_move_of_a_slab_atom_Å": 0.06, "the_last_copy's_wavenumbers_cm-1": "224 225 276", "structure_Å": "Al 4.04 -1.35 1.54"}}, {"copies": 4, "per_nm²": 3.4, "each_further_copy_eV": {"rev-vdW-DF2": -1.73, "r²SCAN+rVV10": -1.85, "optB88-vdW": -1.76, "RPBE": -1.44, "range": "0.41 eV, 24% of their mean size (0.12 eV without RPBE)", "signs": "agree"}, "mean_of_all_copies_eV": {"rev-vdW-DF2": -1.74, "r²SCAN+rVV10": -1.84, "optB88-vdW": -1.78, "RPBE": -1.43}, "in_rev-vdW-DF2": {"copies_by_their_bonds": {"Al to 4 Rh": 4}, "bonds_to_the_slab_Å": {"Al–Rh": "2.41 to 2.51"}, "to_the_nearest_other_copy_Å": "2.78 to 3.82", "contacts_of_bonding_length_between_copies": {"Al–Al": 2}, "mean_bader_charge_e": 1.33, "work_function_eV": 4.5, "largest_move_of_a_slab_atom_Å": 0.13, "the_last_copy's_wavenumbers_cm-1": "236 261 293", "structure_Å": "Al 1.41 1.35 1.58; Al 9.40 9.51 1.58; Al 9.40 3.96 1.58; Al 9.42 6.74 1.57"}}, {"copies": 6, "per_nm²": 5.2, "each_further_copy_eV": {"rev-vdW-DF2": -1.65, "r²SCAN+rVV10": -1.77, "optB88-vdW": -1.67, "RPBE": -1.35, "range": "0.42 eV, 26% of their mean size (0.12 eV without RPBE)", "signs": "agree"}, "mean_of_all_copies_eV": {"rev-vdW-DF2": -1.71, "r²SCAN+rVV10": -1.82, "optB88-vdW": -1.74, "RPBE": -1.41}, "in_rev-vdW-DF2": {"copies_by_their_bonds": {"Al to 4 Rh": 6}, "bonds_to_the_slab_Å": {"Al–Rh": "2.46 to 2.47"}, "to_the_nearest_other_copy_Å": "2.69 to 5.39", "contacts_of_bonding_length_between_copies": {"Al–Al": 4}, "mean_bader_charge_e": 1.3, "work_function_eV": 4.3, "largest_move_of_a_slab_atom_Å": 0.11, "the_last_copy's_wavenumbers_cm-1": "224 226 279", "structure_Å": "Al 9.43 1.35 1.58; Al 9.43 4.04 1.59; Al 9.43 6.74 1.58; Al 9.43 9.43 1.59; Al 4.04 6.74 1.54; Al 4.04 1.35 1.54"}}, {"copies": 8, "per_nm²": 6.9, "each_further_copy_eV": {"rev-vdW-DF2": -1.74, "r²SCAN+rVV10": -1.81, "optB88-vdW": -1.76, "RPBE": -1.4, "range": "0.41 eV, 24% of their mean size (0.07 eV without RPBE)", "signs": "agree"}, "mean_of_all_copies_eV": {"rev-vdW-DF2": -1.72, "r²SCAN+rVV10": -1.82, "optB88-vdW": -1.75, "RPBE": -1.41}, "in_rev-vdW-DF2": {"copies_by_their_bonds": {"Al to 4 Rh": 8}, "bonds_to_the_slab_Å": {"Al–Rh": "2.43 to 2.51"}, "to_the_nearest_other_copy_Å": "2.76 to 3.77", "contacts_of_bonding_length_between_copies": {"Al–Al": 4}, "mean_bader_charge_e": 1.29, "work_function_eV": 3.99, "largest_move_of_a_slab_atom_Å": 0.09, "the_last_copy's_wavenumbers_cm-1": "222 259 288", "structure_Å": "Al 6.74 9.43 1.62; Al 4.04 6.80 1.60; Al 1.35 9.43 1.62; Al 9.43 4.04 1.60; Al 9.43 6.80 1.60; Al 4.04 1.28 1.60; Al 9.43 1.28 1.60; Al 4.04 4.04 1.60"}}, {"copies": 10, "per_nm²": 8.6, "each_further_copy_eV": {"rev-vdW-DF2": -1.53, "r²SCAN+rVV10": -1.66, "optB88-vdW": -1.5, "RPBE": -1.3, "range": "0.36 eV, 24% of their mean size (0.16 eV without RPBE)", "signs": "agree"}, "mean_of_all_copies_eV": {"rev-vdW-DF2": -1.68, "r²SCAN+rVV10": -1.78, "optB88-vdW": -1.7, "RPBE": -1.39}, "in_rev-vdW-DF2": {"copies_by_their_bonds": {"Al to 4 Rh": 10}, "bonds_to_the_slab_Å": {"Al–Rh": "2.42 to 2.51"}, "to_the_nearest_other_copy_Å": "2.83", "contacts_of_bonding_length_between_copies": {"Al–Al": 8}, "mean_bader_charge_e": 1.31, "work_function_eV": 3.93, "largest_move_of_a_slab_atom_Å": 0.14, "the_last_copy's_wavenumbers_cm-1": "234 273 273", "structure_Å": "Al 6.60 9.43 1.64; Al 4.04 6.87 1.64; Al 1.21 4.04 1.64; Al 1.48 9.43 1.64; Al 6.87 4.04 1.64; Al 9.43 6.60 1.64; Al 4.04 1.21 1.64; Al 9.43 1.48 1.64; Al 4.04 4.04 1.66; Al 9.43 9.43 1.66"}}, {"copies": 12, "per_nm²": 10.3, "each_further_copy_eV": {"rev-vdW-DF2": -1.24, "r²SCAN+rVV10": -1.43, "optB88-vdW": -1.18, "RPBE": -1.17, "range": "0.26 eV, 21% of their mean size (0.25 eV without RPBE)", "signs": "agree"}, "mean_of_all_copies_eV": {"rev-vdW-DF2": -1.61, "r²SCAN+rVV10": -1.73, "optB88-vdW": -1.61, "RPBE": -1.35}, "in_rev-vdW-DF2": {"copies_by_their_bonds": {"Al to 4 Rh": 12}, "bonds_to_the_slab_Å": {"Al–Rh": "2.42 to 2.64"}, "to_the_nearest_other_copy_Å": "2.78", "contacts_of_bonding_length_between_copies": {"Al–Al": 16}, "mean_bader_charge_e": 1.27, "work_function_eV": 4.17, "largest_move_of_a_slab_atom_Å": 0.16, "the_last_copy's_wavenumbers_cm-1": "218 252 268", "structure_Å": "Al 4.14 1.39 1.71; Al 6.69 3.95 1.71; Al 6.64 6.78 1.71; Al 9.53 4.00 1.71; Al 4.09 9.34 1.71; Al 9.48 6.83 1.71; Al 9.32 1.23 1.70; Al 1.25 9.39 1.71; Al 6.86 9.55 1.70; Al 3.93 4.16 1.70; Al 1.47 6.62 1.70; Al 1.30 1.44 1.71"}}, {"copies": 14, "per_nm²": 12.0, "each_further_copy_eV": {"rev-vdW-DF2": -0.9, "r²SCAN+rVV10": -1.07, "optB88-vdW": -0.85, "RPBE": -0.83, "range": "0.24 eV, 26% of their mean size (0.22 eV without RPBE)", "signs": "agree"}, "mean_of_all_copies_eV": {"rev-vdW-DF2": -1.51, "r²SCAN+rVV10": -1.63, "optB88-vdW": -1.5, "RPBE": -1.28}, "in_rev-vdW-DF2": {"copies_by_their_bonds": {"Al to 4 Rh": 14}, "bonds_to_the_slab_Å": {"Al–Rh": "2.46 to 2.58"}, "to_the_nearest_other_copy_Å": "2.70 to 2.86", "contacts_of_bonding_length_between_copies": {"Al–Al": 24}, "mean_bader_charge_e": 1.22, "work_function_eV": 4.43, "largest_move_of_a_slab_atom_Å": 0.15, "the_last_copy's_wavenumbers_cm-1": "226 254 255", "structure_Å": "Al 6.74 9.59 1.75; Al 4.04 9.43 1.79; Al 3.88 6.74 1.75; Al 1.35 4.21 1.75; Al 1.35 9.27 1.75; Al 9.43 4.04 1.79; Al 6.74 3.88 1.75; Al 9.60 6.74 1.75; Al 4.20 1.35 1.75; Al 9.27 1.35 1.75; Al 4.04 4.04 1.79; Al 9.43 9.43 1.79; Al 6.74 6.74 1.75; Al 1.35 1.35 1.75"}}, {"copies": 16, "per_nm²": 13.8, "each_further_copy_eV": {"rev-vdW-DF2": -0.57, "r²SCAN+rVV10": -0.71, "optB88-vdW": -0.51, "RPBE": -0.48, "range": "0.23 eV, 41% of their mean size (0.20 eV without RPBE)", "signs": "agree"}, "mean_of_all_copies_eV": {"rev-vdW-DF2": -1.39, "r²SCAN+rVV10": -1.52, "optB88-vdW": -1.38, "RPBE": -1.18}, "in_rev-vdW-DF2": {"copies_by_their_bonds": {"Al to 4 Rh": 16}, "bonds_to_the_slab_Å": {"Al–Rh": "2.54"}, "to_the_nearest_other_copy_Å": "2.69 to 2.70", "contacts_of_bonding_length_between_copies": {"Al–Al": 32}, "mean_bader_charge_e": 1.19, "work_function_eV": 4.66, "largest_move_of_a_slab_atom_Å": 0.12, "the_last_copy's_wavenumbers_cm-1": "201 277 277", "structure_Å": "Al 9.43 4.04 1.80; Al 9.43 9.43 1.80; Al 1.35 6.74 1.80; Al 6.74 4.04 1.80; Al 6.74 9.43 1.80; Al 1.35 4.04 1.80; Al 1.35 9.43 1.80; Al 4.04 6.74 1.80; Al 9.43 1.35 1.80; Al 6.74 1.35 1.80; Al 4.04 4.04 1.80; Al 4.04 9.43 1.80; Al 1.35 1.35 1.80; Al 4.04 1.35 1.80; Al 9.43 6.74 1.79; Al 6.74 6.74 1.79"}}], "denser_layers": "With 17 copies PET-MAD's relaxations left no such layer: a copy rose out of contact with the slab (32 starts). DFT didn't try that count. So the last row is where the search ended, and a real layer may saturate before or after it.", "whether_the_methods_agree_on_further_copies": {"margin_eV": 0.05, "on_each_member's_sign": {"agree": 8, "disagree": 0}, "on_each_pair's_order": {"agree": 23, "disagree": 0, "too_close_to_tell": 5}}, "run_times": ["a search for a fragment's layers with the learned potential PET-MAD (98 atoms): 1,015 s on 16 vCPUs (AMD EPYC).", "anneals by molecular dynamics, and relaxations with a learned potential, and not DFT, 8 runs (81 to 96 atoms): 81 to 149 s each on one shared H100.", "relaxations with a learned potential, and not DFT, 8 runs (81 to 96 atoms): 1 to 3 s each on one shared H100.", "rev-vdW-DF2 relaxation of a slab in our DFT code, 29 runs (80 to 96 atoms): 46 to 443 s each on 16 vCPUs (AMD EPYC, Intel Xeon).", "rev-vdW-DF2 single point on a slab in our DFT code, with a search for lower electronic states, 10 runs (80 to 96 atoms): 26 to 1,352 s each on 16 vCPUs (AMD EPYC, Intel Xeon).", "r²SCAN+rVV10 single point on a slab in our DFT code, with a search for lower electronic states, 9 runs (80 to 96 atoms): 145 to 681 s each on 16 vCPUs (AMD EPYC, Intel Xeon).", "optB88-vdW single point on a slab in our DFT code, with a search for lower electronic states, 9 runs (80 to 96 atoms): 49 to 165 s each on 16 vCPUs (AMD EPYC, Intel Xeon).", "RPBE single point on a slab in our DFT code, with a search for lower electronic states, 9 runs (80 to 96 atoms): 41 to 130 s each on 16 vCPUs (AMD EPYC, Intel Xeon).", "rev-vdW-DF2 force constants of an adsorbate by finite differences in our DFT code, 8 runs (81 to 96 atoms): 146 to 292 s each on 16 vCPUs (AMD EPYC, Intel Xeon)."]}